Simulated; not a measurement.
{"formula": "Ca3UO6", "space_group": "P2_1/c", "property": "refractive index and optical absorption", "method": {"name": "r²SCAN by independent particles, moved to HSE06's gap, without excitons, local fields, phonons or spin–orbit coupling", "program": "dft", "known_error": "In our tests on 54 crystals with direct gaps over 1.2 eV, it missed the refractive index measured below the gap by 3% on average, while Abbe numbers were about a quarter too high, and absorption near the edge was often only half the measured."}, "notes": ["The onsets share the error of HSE06's gap. In our three tests on gaps that end in an empty f level, HSE06 without spin–orbit coupling lay 0 to 1.1 eV above the measured optical gap.", "The remaining notes are on the crystal's structure and ground state.", "A real form can lie above another if it is made at high pressure or temperature. DFT can also misrank two forms, as r²SCAN puts rutile above anatase, and hcp Co above bcc.", "Where empty 5f levels set the gap, that in r²SCAN can be far narrower than a hybrid functional's, and we haven't tested it against measurement.", "With spin–orbit coupling a gap in r²SCAN is usually too narrow, so it needn't be nearer the real one than the gap without."], "caution": "Some of these results are doubtful; see the notes after them.", "structure": {"cell": {"a": 5.713, "b": 5.953, "c": 10.013, "beta": 123.96}, "sites": [["Ca", "2a", 0, 0, 0], ["Ca", "4e", 0.2238, 0.0541, 0.7409], ["U", "2d", 0.5, 0, 0.5], ["O", "4e", 0.1484, 0.1789, 0.4442], ["O", "4e", 0.2392, 0.7147, 0.4169], ["O", "4e", 0.3983, 0.0706, 0.2678]], "relaxed_in": "r²SCAN", "starting_structure": "a calculated one from the Materials Project"}, "values": {"refractive_index_at_long_wavelengths": 1.93, "electronic_permittivity": 3.72, "refractive_index_at_589_nm": 1.97, "refractive_index_at_589_nm_by_polarisation": {"at 15° from c": 1.95, "along b": 1.96, "at 19° from a": 1.98}, "birefringence_at_long_wavelengths": 0.029, "birefringence_at_589_nm": 0.029, "abbe_number": 34, "onset_of_direct_absorption_at_1_per_μm_eV": 4.23, "onset_above_band_gap_eV": 0.17, "onset_of_direct_absorption_at_10_per_μm_eV": 5.28, "direct_absorption_at_589_nm_per_μm": 0, "efficiency_of_an_ideal_solar_cell_0.5_μm_thick_by_direct_absorption_percent": 0.0}, "ground_state": {"method": "r²SCAN", "program": "dft", "energy_above_hull_meV_per_atom": 25, "magnetic_order": "none"}, "notes_on_the_results": {"notes": ["Every transition is moved up by 1.67 eV, which makes the least direct gap 4.10 eV, as in HSE06. The band gap in HSE06 is 4.07 eV, and without phonons nothing is absorbed between the two.", "The transition across r²SCAN's least direct gap, at Γ, is forbidden or nearly so: its Kane energy 2|p|²/m is under 0.01 eV. No transition at that point up to 3.0 eV higher has a mean Kane energy of 1 eV.", "Some polarisation reaches 1 per μm at 4.21 eV, and at 4.42 eV all of them do, a spread of 0.21 eV. The first polarisation lies at 20° from c and the last nearly perpendicular to the bc plane, 73° apart. In between, the strongest absorption falls back to 1.8 per μm, at 4.41 eV.", "Up to 11 eV, the mean ε₂, smoothed by 0.1 eV, has peaks of 3.7 at 5.9 eV, 2.3 at 7.0 eV, 5.0 at 7.9 eV and 4.7 at 9.1 eV.", "With an empty 5f shell, the real absorption can begin far under HSE06's gap. UO₃'s begins about 1 eV under it (Wei et al., Chem. Sci. 16, 6744, 2025), and uranyl salts absorb from 2.5 eV (Skrodzki et al., Sci. Rep. 8, 11629, 2018), though our HSE06 gives UO₂F₂ a gap of 5.0 eV. If p, d or f levels of uranium form a band edge, spin–orbit coupling mixes them, which can brighten a weak or forbidden transition, though not one that parity forbids, and can shrink the spread between polarisations. r²SCAN misplaces the f levels of uranium, so the transitions from or to them are unreliable.", "Spin–orbit coupling, which is left out, narrows the least direct gap by 0.27 eV, and may move the onsets by as much.", "The remaining notes are on the crystal's structure and ground state.", "The crystal's relaxation began in space group P2_1 with 20 atoms in the primitive cell, and ended within 0.03 Å of the higher symmetry of space group P2_1/c.", "The crystal lies 25 meV per atom above another structure of this formula, one from the Materials Project in space group R-3."]}, "run_times": {"this_property": ["HSE06 single point with band energies (20 atoms, 36 k-points, bands at 7 k-points): 3.0 min on 16 vCPUs (AMD EPYC).", "r²SCAN single point with independent-particle optics (20 atoms, 60 k-points, 195 bands, k·p interpolation between the k-points): 1.9 min on 4 vCPUs (AMD EPYC).", "r²SCAN single point with independent-particle optics (20 atoms, 60 k-points, 1 k-point for the optics, 83 empty bands): 38 s on 4 vCPUs (AMD EPYC).", "Together these used 58 vCPU-minutes."]}}